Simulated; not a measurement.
{"formula": "BaTe2F10", "space_group": "C2/c", "property": "point defect", "of": {"defect": "Ba on Te's site"}, "method": {"name": "r²SCAN+rVV10 supercell at one k-point, searched from several starting structures in PBEsol, corrected for its size, and set against HSE06's band edges", "program": "VASP 6.6.1, with our DFT code for the band edges and the permittivity, and pydefect 0.10.1 for the correction"}, "notes": ["Charges from +4 to −2 were calculated, in a supercell of 78 atoms whose images lie 10.0 Å apart. There, at one mean-value k-point, away from Γ, VASP relaxed 22 defect structures with PBEsol, and then, with r²SCAN+rVV10, the best at each charge that the defect held. A relaxation stops, often at its first step in the second functional, once it is predicted to gain under 4 meV more in the first or 8 meV in the second, and that gain is counted. One that runs out of steps may have up to 50 meV left. The size correction (after Kumagai and Oba) uses a static permittivity of 6.4 to 10.0 by axis.", "Only the nearest neighbours are listed, so longer bonds may be left out.", "The remaining notes are on the crystal's structure and ground state.", "The gap of a halide in r²SCAN+rVV10 is typically 25 to 35% too narrow, by our tests."], "caution": "Some of these results are doubtful; see the notes after them.", "values": {"stable_charges": null, "transition_levels": null, "formation_energy_with_fermi_level_at_valence_band_top_eV": null, "formation_energy_with_fermi_level_in_mid_gap_eV": null}, "structure": {"cell": {"a": 17.112, "b": 4.816, "c": 9.992, "beta": 111.54}, "sites": [["Ba", "4e", 0, 0.04, 0.25], ["Te", "8f", 0.1606, 0.452, 0.5642], ["F", "8f", 0.061, 0.2538, 0.555], ["F", "8f", 0.0737, 0.4389, 0.8695], ["F", "8f", 0.1094, 0.2747, 0.1522], ["F", "8f", 0.1676, 0.0968, 0.4625], ["F", "8f", 0.2024, 0.2612, 0.7485]], "relaxed_in": "r²SCAN+rVV10", "starting_structure": "a calculated one from the Materials Project"}, "ground_state": {"method": "r²SCAN+rVV10", "program": "our DFT code", "energy_above_hull_meV_per_atom": 0, "magnetic_order": "none"}, "notes_on_the_results": {"notes": ["The band edges are HSE06's, by our DFT code, 6.6 eV apart. Aligned by the mean electrostatic potential, HSE06's valence-band top lies 0.64 eV below r²SCAN+rVV10's, and its conduction-band bottom 0.41 eV above r²SCAN+rVV10's, whose gap is 5.51 eV with the supercell's settings. These values leave out spin–orbit coupling, which narrows the ground state's gap by 0.10 eV. Unless it is said below, a deep level stays put while those edges move, so its depth changes by that edge's shift.", "The defect's levels aren't settled, since at a charge of +4, +2 and 0 a run didn't finish or didn't settle, and at a charge of +3 the whole cell rearranged. Started from the same rearrangement, the perfect supercell gains nothing that matters in PBEsol, so the rearrangement is the defect's own, and reaches too far for this cell.", "The study goes on without counting those runs of the defect, so none of the numbers below is settled. That leaves no calculated state at a charge of +4 and +3, though one there may be stable. It may lie far lower, so any formation energy below may be far too high, and any charge beyond those that were calculated is a guess. As the Fermi level rises through the gap, the defect's charge goes from 0 to −1, then −2. (0/−1) isn't settled: at a charge of 0, a state that holds its hole may be missing. (−1/−2) lies 3.15 eV above the valence-band top and 3.41 eV below the conduction-band bottom: its hole traps itself on and around one Te (one with 6 F neighbours). That comes from the closed shell's own orbital, counted from the band edge, which avoids the self-interaction that spreads such a carrier. This level moves with that edge, so HSE06's shift is no part of its depth. In our tests a carrier that spreads this far over its neighbours came out 0.2 to 0.3 eV too deep in a cell of the usual size. It isn't known whether the defect can turn positive.", "At a charge of −2, it has 7 F at 2.51 to 2.77 Å, where Te had 6 F at 1.92 to 2.83 Å, and lies 0.5 Å off the site, and one F atom has moved 1.2 Å away from the defect's site. At a charge of −1 the defect has the trapped hole. 33% of its orbital is on one Te, with 54% in all on four F nearby. The Te's 6 bonds to F, of 1.95 to 2.22 Å, shorten by between 0.05 and 0.21 Å.", "Formation energy, not settled: 1.00 eV with the Fermi level in mid-gap (4.16 eV or less at the valence-band top and −5.56 eV at the conduction-band bottom), under the conditions of growth that favour the defect most, with chemical potentials, counted from the elements at 0 K, of −8.99 eV for Ba and −4.31 eV for Te, in equilibrium with solid BaTeF₆ (structure by analogy) and solid TeF₆ from the Materials Project. Under the conditions that favour it least, it costs 3.31 eV more. Where the energy is below zero, the defect would form until it had moved the Fermi level.", "At a charge of −1 the defect can capture an electron from the conduction-band bottom, which frees 3.41 eV. Its luminescence isn't settled, since its levels aren't, so these numbers are only for information. The atoms then move, by 4.5 amu^½ Å in mass-weighted distance, and give 1.72 eV to phonons, so the emission peaks at 1.68 eV. Of that relaxation, 0.49 eV is the correction for the cell's size, mostly for the ions' polarisation beyond it. The motion and its forces are only those within the cell. By the forces that set off that motion, the phonons' mean energy is 66 meV, and so the Huang–Rhys factor is 26. That makes the band 0.79 eV wide at half its height in the cold, and 0.86 eV at 300 K. The two states' parabolas cross 0.41 eV up, which is the classical barrier to capture without light. Any error in HSE06's gap passes into these energies.", "At a charge of +4, +3, +2 and 0 at least one starting structure didn't settle, or rearranged the whole cell, and is left out.", "These further numbers aren't settled. A state at a charge of +3 isn't counted, since the whole cell rearranged. States at a charge of +2, +1 and 0 aren't counted, since this method can't put a further, loosely held hole on the same footing as the trapped first one. If they are counted, then by r²SCAN+rVV10's own states, at +3, +2, +1, 0, −1 and −2, without the trapped one, (+3/+2) lies 1.10 eV above the valence-band top, (+2/+1) lies 1.43 eV above the valence-band top, (+1/0) lies 1.52 eV above the valence-band top, (0/−2) lies 2.29 eV above the valence-band top and the metastable (0/−1) lies 2.29 eV above the valence-band top."], "on_the_method": {"known_error": "This sort of defect wasn't checked systematically, but donors' levels deeper than 0.1 eV were 0.4 eV from measured ones on average, and anion vacancies' 0.6 eV; formation energies were 0.5 eV off for Schottky and Frenkel pairs, nearly all in halides, and a like calculation of neutral oxygen vacancies was 0.8 eV off."}}, "run_times": {"this_property": ["Our DFT code, r²SCAN single point (26 atoms, 30 k-points): 13 s on 4 vCPUs (AMD EPYC).", "Our DFT code, r²SCAN single point (26 atoms, 108 k-points): 18 s on 16 vCPUs (AMD EPYC).", "Our DFT code, r²SCAN single point with band energies, 3 runs (26 atoms, 30 k-points): from 12 s (bands at 33 k-points) to 14 s (bands at 67 k-points) on 16 vCPUs (AMD EPYC), summing to 39 s.", "Our DFT code, HSE06 single point with band energies (26 atoms, 16 k-points, bands at 4 k-points): 2.2 min on 16 vCPUs (AMD EPYC).", "Our DFT code, r²SCAN single point with band energies (26 atoms, 60 k-points, bands at 4 k-points): 23 s on 4 vCPUs (Intel Xeon 6975P-C).", "Our DFT code, r²SCAN DFPT Γ-point phonons, permittivity and Born charges with their ground state (26 atoms, 30 k-points, further k-points of its own for the field's response): 77 s on 16 vCPUs (AMD EPYC).", "pydefect, finite-size charge corrections, 27 runs: 2 to 5 s each on 4 vCPUs, summing to 89 s.", "Its runs, timed or not, include those on the perfect crystal, and any on an element, but not those behind its hull of competing phases."]}}